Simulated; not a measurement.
{"formula": "Y3SnSe2", "space_group": "C2/c", "property": "relaxed structure and formation energy", "method": {"name": "r²SCAN+rVV10", "program": "dft", "known_error": "On compounds with a large volume per atom in our tests, it missed measured formation enthalpies by 0.06 eV per atom and volumes by 1.7% on average. Its competing phases and elements may have used any of our builds. Put on one zero, their energies agreed within 0.13 meV per atom in nine of ten, but about one magnetic run in fifty ended in another state."}, "notes": ["A learned potential took the relaxation's first steps, and DFT finished it. No distortion of lower symmetry was looked for, except any that an order of spins or orbitals brings, so the crystal may be unstable against one.", "The values with spin–orbit coupling rest on a further run, with no atom moved. All the others leave it out.", "The hull is built from a list of measured and predicted phases of these elements, in the same method. Most of those were relaxed by a learned potential and then loosely by DFT, which in a few left the potential's cell as it was.", "In our tests the cohesive energies of 22 transition metals missed by 0.4 eV per atom on average, and a compound carries its elements' errors in proportion.", "The states at the Fermi level are averaged over about 0.1 eV.", "A label such as Y1 counts that element's sites, in the structure's order.", "The formation energy is relative to hcp Y (ferromagnetic in r²SCAN+rVV10, unlike the real metal; the moments lower that metal by about 40 meV per Y atom), grey Sn and trigonal Se.", "Our list of phases has no other structure of this formula, so none was compared."], "structure": {"cell": {"a": 7.246, "b": 12.54, "c": 7.246, "beta": 109.45}, "sites": [["Y", "4c", 0.25, 0.25, 0], ["Y", "8f", 0.2438, 0.0851, 0.498], ["Sn", "4e", 0, 0.5822, 0.25], ["Se", "4e", 0, 0.2509, 0.25], ["Se", "4e", 0, 0.9167, 0.25]], "relaxed_in": "r²SCAN+rVV10", "before_relaxation": {"source": "a calculated one from the Alexandria database", "space_group": "C2/c", "cell": {"a": 7.29, "b": 12.622, "c": 7.279, "beta": 109.46}, "sites": [["Y", "4c", 0.25, 0.25, 0], ["Y", "8f", 0.2416, 0.0857, 0.4969], ["Sn", "4e", 0, 0.5815, 0.25], ["Se", "4e", 0, 0.2517, 0.25], ["Se", "4e", 0, 0.9164, 0.25]]}}, "values": {"formation_energy_eV_per_atom": -1.709, "energy_above_hull_meV_per_atom": 0, "cohesive_energy_eV_per_atom": 5.36, "band_gap_eV": 0.0, "states_at_fermi_level_per_eV_per_atom": 0.27, "unenhanced_sommerfeld_coefficient_mJ_per_K2_per_mol_of_atoms": 0.64, "density_g_per_cm3": 5.81, "volume_Å3_per_atom": 25.87, "magnetic_order": "none", "formation_energy_with_spin_orbit_eV_per_atom": -1.71, "band_gap_with_spin_orbit_eV": 0.0, "states_at_fermi_level_with_spin_orbit_per_eV_per_atom": 0.27, "dimensions_of_bonding": 3, "is_polar": false, "nearest_neighbours_Å": {"Y–Se": 2.93, "Y–Sn": 2.97}, "neighbours": {"Y1": "4 Se at 2.96 Å and 2 Sn at 2.97 Å", "Y2": "4 Se (2 at 2.93, 1 at 2.95 and 1 at 2.96 Å) and 2 Sn at 2.98 and 2.99 Å [YSe₄, with angles of 90, 91 and 178°]", "Sn": "6 Y (2 at 2.97, 2 at 2.98 and 2 at 2.99 Å) [octahedron]", "Se1": "6 Y (2 at 2.93 and 4 at 2.96 Å) [SeY₆ octahedron]", "Se2": "6 Y (2 at 2.93, 2 at 2.95 and 2 at 2.96 Å) [SeY₆ octahedron]"}, "lowest_mixture_of_other_formulas": [{"formula": "Y5Se6", "space_group": "C2/m", "share_of_atoms": 0.458, "formation_energy_eV_per_atom": -2.163, "structure_is_from": "Alexandria"}, {"formula": "Y5Sn3Se", "space_group": "P6_3/mcm", "share_of_atoms": 0.375, "formation_energy_eV_per_atom": -1.234, "structure_is_by_analogy": true}, {"formula": "Y2SnSe", "space_group": "I4_1/amd", "share_of_atoms": 0.167, "formation_energy_eV_per_atom": -1.503, "structure_is_from": "Alexandria"}], "energy_above_that_mixture_meV_per_atom": -5}, "notes_on_the_results": {"notes": ["Through its 4 Se, Y1 shares edges with 4 Y, and corners with 12 Y (Y–Se–Y 90 to 180°). Through its 4 Se, Y2 shares edges with 5 Y, and corners with 10 Y (Y–Se–Y 90 to 179°). That count leaves out Sn.", "The relaxed crystal is itself among the listed phases, one from Alexandria.", "No lower state came from starting with parallel spins.", "Its electrons could fill whole bands, but these overlap the next by at least 1.98 eV."]}, "run_times": {"relaxation_and_ground_state": ["The learned potential PET-MAD, first guess at the structure, which DFT may not use (12 atoms): 12 s on 4 vCPUs (AMD EPYC).", "r²SCAN+rVV10 single point, 5 runs (12 atoms): from 8 s (96 k-points, light settings) to 44 s (288 k-points) on 4 vCPUs, summing to 94 s.", "r²SCAN+rVV10 relaxation (12 atoms, 5×5×5 k-mesh, 5 steps): 29 s on 4 vCPUs (AMD EPYC 9R45).", "r²SCAN+rVV10 single point with band energies (12 atoms, 160 k-points, bands at 241 k-points): 49 s on 4 vCPUs (AMD EPYC 9R45).", "r²SCAN+rVV10 single point with density of states (12 atoms, 63 k-points, 504-point k-mesh for the density of states): 21 s on 4 vCPUs (AMD EPYC).", "r²SCAN+rVV10+SOC single point with density of states (12 atoms, 63 k-points, 504-point k-mesh for the density of states): 32 s on 16 vCPUs (AMD EPYC).", "Together these used 22 vCPU-minutes."]}}